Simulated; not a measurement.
{"formula": "Li2FeTiO4", "space_group": "Cc", "property": "magnetic ordering temperature, exchange couplings and magnons", "method": {"name": "r²SCAN linear response, with a classical Monte Carlo", "program": "The DFT code and UppASD 6.0.2"}, "notes": ["The spins are turned slightly, with all the electrons free to relax, and the energy is mapped on E = −Σ J e·e over pairs of unit vectors, so a positive J favours parallel spins.", "The magnons are from linear spin-wave theory without anisotropy.", "The response leaves out the U with which the crystal was relaxed.", "The Curie–Weiss temperature is much rougher than an ordering temperature, and can have the wrong sign where couplings compete.", "A coupling's neighbours are the number of such pairs that an atom of its first site has, on average.", "With the same couplings, quantum spins S would have mean-field and Curie–Weiss temperatures (S + 1)/S times as large as these classical ones.", "The remaining notes are on the crystal's structure and ground state.", "In our tests on oxides, the gap in r²SCAN with a U missed measured ones by 0.5 eV on average, and was about as often too wide as too narrow.", "r²SCAN+U can choose the wrong magnetic order, or give one to a crystal that really has none."], "caution": "Some of these results are doubtful; see the notes after them.", "structure": {"cell": {"a": 5.768, "b": 5.759, "c": 8.819, "beta": 90.1}, "sites": [["Li", "4a", 0, 0.0025, 0], ["Li", "4a", 0.2445, 0.2535, 0.2857], ["Fe", "4a", 0.0022, 0.4966, 0.5078], ["Ti", "4a", 0.2283, 0.236, 0.7433], ["O", "4a", 0.0004, 0.4984, 0.751], ["O", "4a", 0.0062, 0.0069, 0.7452], ["O", "4a", 0.2559, 0.2503, 0.5226], ["O", "4a", 0.2553, 0.2526, 0.9631]], "relaxed_in": "r²SCAN+U (U = 2.5 eV on Fe and 1.4 eV on Ti)", "starting_structure": "a calculated one from the Materials Project"}, "values": {"neel_temperature_K": 361, "mean_field_temperature_K": 497, "curie_weiss_temperature_K": -458, "model_keeps_the_order": true, "magnon_bandwidth_meV": 68, "fastest_magnon_speed_km_per_s": 25, "mean_spins_with_what_they_induce_μB": {"Fe": 3.9}, "chief_couplings": [{"pair": "Fe–Fe", "distance_Å": 4.08, "neighbours": 2, "spins": "opposed", "J_meV": -27.9}, {"pair": "Fe–Fe", "distance_Å": 4.08, "neighbours": 2, "spins": "opposed", "J_meV": -17.4}, {"pair": "Fe–Fe", "distance_Å": 4.41, "neighbours": 2, "spins": "opposed", "J_meV": -16.3}, {"pair": "Fe–Fe", "distance_Å": 5.99, "neighbours": 2, "spins": "parallel", "J_meV": 1.3}, {"pair": "Fe–Fe", "distance_Å": 5.99, "neighbours": 2, "spins": "parallel", "J_meV": -0.1}, {"pair": "Fe–Fe", "distance_Å": 6.02, "neighbours": 2, "spins": "parallel", "J_meV": 0.8}, {"pair": "Fe–Fe", "distance_Å": 6.02, "neighbours": 2, "spins": "parallel", "J_meV": -0.3}]}, "ground_state": {"method": "r²SCAN+U", "program": "dft", "energy_above_hull_meV_per_atom": 47, "magnetic_order": "antiferromagnetic"}, "notes_on_the_results": {"notes": ["In this calculation it is an insulator, with a gap of 0.22 eV. That is judged on a k-mesh, between whose points so narrow a gap may close.", "All of one atom's couplings add up to: Fe +129 meV. In such a sum each counts as positive where it favours this order. The model fades them out between 7 and 14 Å, and each sum is of the faded ones, though the chief couplings are given whole. In the model, parallel spins lie 123 meV per spin above this order, with the structure held.", "In the model this order is stable against every small turn, so no spiral, canting or other order lies lower.", "The response is on a k-mesh of 96 points, with a smearing of 0.05 eV.", "For Cr, Mn, Fe and Ni, r²SCAN's couplings are usually too strong (judging by Alaei et al., arXiv:2504.15764). Classical spins order too low, which partly hides that in the temperature.", "The remaining notes are on the crystal's structure and ground state.", "Another structure of this formula, one from the Materials Project in space group Cm, lies 8 meV per atom below the crystal.", "The lowest calculated mixture of competing phases rests on the fitted energy of Fe, with which that metal's compounds are usually off by 0.1 eV for each of its atoms, and seldom by over 0.3. Alloys and other metal-rich compounds of Fe are left out in r²SCAN+U, and one of them might lower the mixture."]}, "run_times": {"this_property": ["r²SCAN single point (32 atoms, 60 k-points, spin-polarised, light settings): 38 s on 16 vCPUs (Intel Xeon).", "r²SCAN single point with exchange couplings (32 atoms, 96 k-points, spin-polarised): 8.6 min on 16 vCPUs (Intel Xeon).", "UppASD, classical Heisenberg Monte Carlo temperature scan with the model's ground state and spin waves (4 spins and 324 couplings per cell, supercells of some thousands of spins): 2.1 min on 2 vCPUs (AMD EPYC).", "Together these used 2.5 vCPU-hours."]}}